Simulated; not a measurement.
{"formula": "Ge5Si11", "space_group": "Cm", "property": "point defect", "of": {"defect": "As on Ge's site", "site": ["Ge", "2a", 0.8702, 0, 0.0582]}, "method": {"name": "HSE06 supercell at one k-point, with the atoms held where r²SCAN left them after a search in PBEsol, and corrected for its size", "program": "VASP 6.6.1, with our DFT code for the band gap and the permittivities, and pydefect 0.10.1 for the correction"}, "notes": ["Only the nearest neighbours are listed, so longer bonds may be left out.", "A shallow level's depth isn't the hybrid's own, since the model takes its mass and permittivity from the study in r²SCAN."], "caution": "Some of these results are doubtful; see the notes after them.", "values": {"host_band_gap_eV": 1.05, "stable_charges": [1, 0], "transition_levels": [{"charges": "+1/0", "above_valence_band_eV": 1.02, "below_conduction_band_eV": 0.03, "kind": "shallow donor"}]}, "structure": {"cell": {"a": 27.809, "b": 3.895, "c": 13.492, "beta": 113.83}, "sites": [["Ge", "2a", 0, 0, 0], ["Ge", "2a", 0.028, 0, 0.3565], ["Ge", "2a", 0.1241, 0, 0.4375], ["Ge", "2a", 0.4036, 0, 0.1725], ["Ge", "2a", 0.528, 0, 0.6073], ["Ge", "2a", 0.6534, 0, 0.0443], ["Ge", "2a", 0.7478, 0, 0.6263], ["Ge", "2a", 0.7795, 0, 0.4808], ["Ge", "2a", 0.8702, 0, 0.0582], ["Ge", "2a", 0.9038, 0, 0.9169], ["Si", "2a", 0.0295, 0, 0.8557], ["Si", "2a", 0.1222, 0, 0.9321], ["Si", "2a", 0.1537, 0, 0.7935], ["Si", "2a", 0.1549, 0, 0.2944], ["Si", "2a", 0.2475, 0, 0.3697], ["Si", "2a", 0.2467, 0, 0.8731], ["Si", "2a", 0.279, 0, 0.2312], ["Si", "2a", 0.2797, 0, 0.7366], ["Si", "2a", 0.372, 0, 0.3137], ["Si", "2a", 0.3721, 0, 0.8071], ["Si", "2a", 0.4039, 0, 0.6694], ["Si", "2a", 0.497, 0, 0.7498], ["Si", "2a", 0.4976, 0, 0.2463], ["Si", "2a", 0.5304, 0, 0.1109], ["Si", "2a", 0.623, 0, 0.1881], ["Si", "2a", 0.6228, 0, 0.6863], ["Si", "2a", 0.6539, 0, 0.5482], ["Si", "2a", 0.7482, 0, 0.1236], ["Si", "2a", 0.7762, 0, 0.9805], ["Si", "2a", 0.8741, 0, 0.5619], ["Si", "2a", 0.9033, 0, 0.4206], ["Si", "2a", 0.9959, 0, 0.4966]], "relaxed_in": "r²SCAN", "starting_structure": "a calculated one from the Open Quantum Materials Database"}, "ground_state": {"method": "r²SCAN", "program": "our DFT code", "energy_above_hull_meV_per_atom": 7, "magnetic_order": "none"}, "notes_on_the_results": {"notes": ["Charges from +1 to −1 were calculated, in a supercell of 96 atoms whose images lie 11.7 Å apart. There, at one mean-value k-point, away from Γ, VASP relaxed twelve defect structures with PBEsol, and then, with r²SCAN, the best at each charge that the defect held. A relaxation stops, often at its first step in the second functional, once it is predicted to gain under 4 meV more in the first or 8 meV in the second, and that gain is counted. One that runs out of steps may have up to 50 meV left. The size correction (after Kumagai and Oba) uses a static permittivity of 12.6 to 12.7 by axis. Of three sites it is on the one that is lowest at a charge of +1, by 0.03 and 0.04 eV in PBEsol. Its other charges were started only there, and on another site its levels may differ. Of the ten sites that Ge has, only three were calculated.", "VASP then ran HSE06 on two of the defect's structures and on the perfect cell, with the atoms held. Those are the states that were stable in r²SCAN or might become so, and the hybrid hasn't tested any other charge. The valence-band top is the perfect cell's highest level, moved by r²SCAN's step from its k-point to the true top, and the gap of 1.0 eV is HSE06's by our DFT code.", "As the Fermi level rises through the gap, the defect's charge goes from +1 to 0. (+1/0) is shallow: no deeper state of its electron was found, and a hydrogen-like model with a calculated band mass of 0.31 free-electron masses binds it by roughly 0.027 eV. No negative state was found to be stable in the gap.", "Counting from the valence-band top, the study from r²SCAN's energies, in the same gap, has (+1/0) shallow, about 0.027 eV from the conduction-band bottom by a hydrogen-like model.", "At a charge of +1, it has 1 Si at 2.41 Å and 3 Ge at 2.47 Å, where Ge had 1 Si at 2.39 Å and 3 Ge at 2.43 Å.", "In HSE06 some of the charge is in a band at a charge of 0, so that state is left out.", "At a charge of −1 the extra electrons spread widely from each of the search's usual starting structures that settled in PBEsol, whose conduction band lies too low. So four distorted starting structures were relaxed again at a k-point where that band lies 0.18 eV higher. None gave a settled structure with those electrons localised in the gap. A DX centre isn't ruled out.", "These further numbers aren't settled. A state at a charge of 0 isn't counted, since some of the charge is in a band. If it is counted, then by HSE06's own states, at +1 and 0, (+1/0) lies 0.01 eV below the conduction-band bottom. The energy of so spread an electron depends on the cell. At its one k-point, the perfect crystal's lowest empty level lies 0.23 eV above the conduction-band bottom, and the electron gains up to 0.07 eV by exchange with itself.", "The remaining notes are on the crystal's structure and ground state.", "At its size, the gap in r²SCAN is typically 20 to 40% too narrow, by our tests, and can be under half the real one."], "on_the_method": {"known_error": "Twenty donors' levels were 0.13 eV from measured ones on average, but the eight deeper than 0.1 eV were 0.3 off and the worst 1.2."}}, "run_times": {"this_property": ["Our DFT code, r²SCAN single point (32 atoms, 20 k-points): 22 s on 4 vCPUs (AMD EPYC).", "Our DFT code, HSE06 single point with band energies (32 atoms, 20 k-points, bands at 3 k-points): 5.2 min on 32 vCPUs (AMD EPYC).", "Our DFT code, r²SCAN single point with band energies (32 atoms, 48 k-points, bands at 4 k-points): 17 s on 16 vCPUs (AMD EPYC).", "Our DFT code, r²SCAN DFPT Γ-point phonons, permittivity and Born charges with their ground state (32 atoms, 80 k-points, further k-points of its own for the field's response): 23 min on 16 vCPUs (AMD EPYC).", "pydefect, finite-size charge corrections, 12 runs: 2 to 4 s each on 4 vCPUs (AMD EPYC), summing to 35 s.", "Its runs, timed or not, include those on the perfect crystal, and the semilocal search for the defect's structures."]}}